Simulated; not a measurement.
{"reaction": "SiF3(NHtBu) → SiF3 + NHtBu", "what": "Loss of NHtBu from (tert-butylamino)trifluorosilane as a radical, in the gas", "ligands": {"NHtBu": "tert-butylamido"}, "about": "Each species is calculated as one uncharged molecule in vacuum, in its lowest form found, whatever its form in a real solid, liquid or vapour. Molecules are chosen to fill series, and some have never been made.", "series": ["Loss of X from SiF3X as a radical, in the gas", "Loss of NHtBu from Si(NHtBu)Z3 as a radical, in the gas"], "method": {"program": "The DFT code, in Gaussian basis sets, with all electrons and scalar relativity (X2C).", "structures": "Shapes, conformers and spins were searched with the learned potential OrbMol-v2. The lowest few of each spin were then relaxed in PBE0-D3(BJ), which also gave the harmonic vibrations. That used x2c-TZVPPall on C and H, and the energies' basis on other atoms.", "energies": "Single points on those structures, each with a search for lower electronic states, in x2c-TZVPPall (quadruple zeta from K on) with added diffuse functions, and with no counterpoise correction. Open shells are unrestricted, and so is a singlet where that lowers it. Each species has the spin that is lowest in ωB97M-V, which is the main method. ωB97M(2) is a double hybrid.", "CCSD(T)": "On restricted Hartree–Fock orbitals, in x2c-TZVPPall, plus MP2's change on going to x2c-QZVPPall with added diffuse functions. Hf to Hg instead have cc-pwCVTZ-PP and cc-pwCVQZ-PP, with core potentials. The valence is correlated, with any shells just under it, and the rest is frozen. It isn't extrapolated to a complete basis.", "thermal_terms": "An ideal gas at 1 bar, of rigid rotors with PBE0-D3(BJ)'s unscaled harmonic vibrations. The entropy of modes under about 100 cm⁻¹ is damped by Grimme's formula. Only one conformer counts, so entropies and free energies of floppy molecules are rough. All the methods share these terms, and the spin–orbit shift.", "charges_and_bond_orders": "Intrinsic charges and spin populations come from the DFT code's own form of intrinsic atomic orbitals, and bond orders are Wiberg–Mayer indices in similar orbitals.", "spin_orbit_coupling": "Only degenerate radicals' first-order lowering is counted, from their PBE0 orbitals, or for a free atom from the DFT code's built-in PBE atom."}, "check_against_measurements": "This reaction counts as unchecked, as the check had too few cases like it. On 36 measured main-group bond enthalpies (nearly all to H, halogens or alkyls, and none of them to Ga or In), ωB97M-V is off by a mean of 10 kJ/mol (3.1%), and passes the marks that were set beforehand.", "check_of_the_search": "Of 139 random reactions that were searched again, with 2.5 times the effort and other random starts, 0 of 263 species and 2 of 32 saddles came out over 4 kJ/mol lower. The largest fall in a barrier was 41 kJ/mol (13%). The reaction enthalpies moved by a mean of 0.1 kJ/mol (0.04%). That leaves out 1 whose repeat hadn't ended.", "products_less_reactants": {"enthalpy_at_298_K_kJ_per_mol": {"ωB97M-V": 481.1, "PBE0-D3(BJ)": 454.8, "r²SCAN-D4": 443.1, "ωB97M(2)": 477.2, "CCSD(T)": 476.7}, "agreement": "The 5 values agree on its sign. They span 38 kJ/mol, or 8% of ωB97M-V's.", "its_parts_kJ_per_mol": {"ωB97M-V electronic energy": 495.0, "spin–orbit shift": 0.0, "PBE0-D3(BJ) zero-point energy": -16.0, "heating to 298 K": 2.1}, "PBE0-D3(BJ)_entropy_at_298_K_J_per_mol_K": 185, "ωB97M-V_Gibbs_energy_at_1_bar_kJ_per_mol": {"298 K": 426, "500 K": 387, "700 K": 348}, "D3(BJ)_dispersion's_part_of_PBE0's_value_kJ_per_mol": 12.3}, "the_broken_bond_in_PBE0-D3(BJ)": {"ligand": "NHtBu", "distances_Å": {"Si–N": 1.67}, "bond_order": 0.92, "relaxed_force_constant_N_per_m": 521, "ligand's_intrinsic_charge_e": -0.32, "ligand's_Bader_charge_e": -0.73, "electronic_energy_to_part_the_unrelaxed_fragments_kJ_per_mol": 475, "their_relaxation_afterwards_kJ_per_mol": {"the rest": -1, "the ligand": -7}}, "ceilings_on_the_rate": {"method": "A rough ceiling, as no path was searched: the equilibrium constant, times the rate at which the two products would rejoin if every collision of hard spheres 5 Å across did so, and at most kT/h. A barrier to rejoining, a change of spin or the need to line up makes the real rate lower, perhaps by powers of ten. It's the forward rate alone, in the high-pressure limit, so a small molecule at a reactor's pressure can be far slower, and a surface far faster. The rates aren't checked against measurements, and an error of 10 kJ/mol changes one 8-fold at 300 °C. The methods share their entropies, whose error can be tenfold too, and isn't in the spread.", "200 °C": {"log10_of_the_rate_per_s": {"ωB97M-V": -33.5, "PBE0-D3(BJ)": -30.6, "r²SCAN-D4": -29.3, "ωB97M(2)": -33.1, "CCSD(T)": -33.0}, "spread_across_methods_in_powers_of_ten": 4.2, "in_ωB97M-V": {"set_by": "the products' parting", "ΔH_kJ_per_mol": 480, "log10_of_the_prefactor_of_exp(−ΔH/RT)_per_s": 19.5}}, "300 °C": {"log10_of_the_rate_per_s": {"ωB97M-V": -24.2, "PBE0-D3(BJ)": -21.8, "r²SCAN-D4": -20.7, "ωB97M(2)": -23.8, "CCSD(T)": -23.8}, "spread_across_methods_in_powers_of_ten": 3.5, "in_ωB97M-V": {"set_by": "the products' parting", "ΔH_kJ_per_mol": 479, "log10_of_the_prefactor_of_exp(−ΔH/RT)_per_s": 19.5}}, "400 °C": {"log10_of_the_rate_per_s": {"ωB97M-V": -17.7, "PBE0-D3(BJ)": -15.6, "r²SCAN-D4": -14.7, "ωB97M(2)": -17.4, "CCSD(T)": -17.3}, "spread_across_methods_in_powers_of_ten": 3.0, "in_ωB97M-V": {"set_by": "the products' parting", "ΔH_kJ_per_mol": 478, "log10_of_the_prefactor_of_exp(−ΔH/RT)_per_s": 19.4}}}, "species": [{"species": "SiF3(NHtBu)", "name": "(tert-butylamino)trifluorosilane", "formula": "C4H10F3NSi", "spin": "singlet", "starts_relaxed": {"by the learned potential": 24, "by DFT, until clearly higher": 1}, "in_PBE0-D3(BJ)": {"bonds_to_the_centre": [{"ligand": "F", "count": 3, "distances_Å": {"Si–F": 1.578}, "bond_order": 0.67, "relaxed_force_constant_N_per_m": 564, "ligand's_intrinsic_charge_e": -0.55}, {"ligand": "NHtBu", "count": 1, "distances_Å": {"Si–N": 1.67}, "bond_order": 0.92, "relaxed_force_constant_N_per_m": 521, "ligand's_intrinsic_charge_e": -0.32}], "angles_degrees": {"F–Si–F": [104, 108], "F–Si–N": [108, 114, 115]}, "centre's_charge_e": {"intrinsic": 1.98, "Bader": 3.29}, "dipole_moment_D": 3.24, "highest_filled_level_eV": -7.69, "orbital_gap_eV": 7.28, "zero_point_energy_kJ_per_mol": 390.0, "entropy_at_298_K_J_per_mol_K": 430, "strongest_harmonic_infrared_bands_[cm⁻¹,km/mol]": [[953, 175], [974, 176], [1086, 138], [1269, 106], [1413, 106]], "atoms_Å": "Si 0.000 0.000 0.000; F -1.273 0.839 -0.408; F -0.547 -1.063 1.035; F 0.492 -0.782 -1.279; C 2.214 0.983 2.811; C 1.395 1.734 1.766; C 2.083 3.045 1.404; C 0.001 2.019 2.309; N 1.280 0.920 0.552; H 2.332 1.579 3.718; H 3.211 0.754 2.427; H 1.727 0.043 3.075; H 3.077 2.858 0.990; H 1.500 3.591 0.661; H 2.203 3.676 2.287; H 0.071 2.626 3.211; H -0.518 1.095 2.578; H -0.603 2.560 1.579; H 2.157 0.788 0.072"}}, {"species": "SiF3", "name": "silicon trifluoride", "formula": "F3Si", "spin": "doublet", "⟨S²⟩_in_ωB97M-V": 0.751, "starts_relaxed": {"by the learned potential": 16, "by DFT, until clearly higher": 3}, "in_PBE0-D3(BJ)": {"bonds_to_the_centre": [{"ligand": "F", "count": 3, "distances_Å": {"Si–F": 1.581}, "bond_order": 0.73, "relaxed_force_constant_N_per_m": 555, "ligand's_intrinsic_charge_e": -0.54}], "angles_degrees": {"F–Si–F": [108]}, "centre's_charge_e": {"intrinsic": 1.63, "Bader": 2.55}, "centre's_intrinsic_spin_population": 0.83, "dipole_moment_D": 1.11, "highest_filled_level_eV": -7.92, "orbital_gap_eV": 4.48, "zero_point_energy_kJ_per_mol": 22.1, "entropy_at_298_K_J_per_mol_K": 283, "strongest_harmonic_infrared_bands_[cm⁻¹,km/mol]": [[282, 20], [399, 58], [826, 75], [954, 371]], "atoms_Å": "Si 0.000 0.000 0.000; F -1.015 0.765 0.940; F -0.079 0.652 -1.438; F 1.459 0.234 0.562"}}, {"species": "NHtBu", "name": "tert-butylaminyl radical", "formula": "C4H10N", "smiles": "CC(C)(C)[NH]", "spin": "doublet", "⟨S²⟩_in_ωB97M-V": 0.754}], "run_times": ["search over shapes, conformers and spins, with the learned potential OrbMol-v2, 3 runs (4 to 19 atoms): 29 to 44 s each on 4 vCPUs (AMD EPYC).", "PBE0-D3(BJ) relaxations and vibrations, in the DFT code (19 atoms): 139 s on 8 vCPUs (AMD EPYC).", "single points in four functionals, with PBE0's charges and bond orders, in the DFT code (19 atoms): 96 s on 8 vCPUs (AMD EPYC).", "PBE0-D3(BJ) relaxations and vibrations, in the DFT code, 2 runs (4 to 15 atoms): 34 to 48 s each on 4 vCPUs (AMD EPYC).", "single points in four functionals, with PBE0's charges and bond orders, in the DFT code, 2 runs (4 to 15 atoms): 13 to 65 s each on 4 vCPUs (AMD EPYC).", "CCSD(T) in a triple-zeta basis, and MP2 in a quadruple-zeta one, in the DFT code, 2 runs (15 to 19 atoms): 133 to 526 s each on 16 vCPUs (AMD EPYC).", "CCSD(T) in a triple-zeta basis, and MP2 in a quadruple-zeta one, in the DFT code (4 atoms): 16 s on 4 vCPUs (AMD EPYC).", "PBE0-D3(BJ) single points of the two unrelaxed fragments, in the DFT code (15 atoms): 9 s on 4 vCPUs (AMD EPYC)."]}